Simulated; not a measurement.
{"formula": "WMoSe4", "space_group": "P-6m2", "property": "point defect", "of": {"defect": "interstitial Mo"}, "method": {"name": "r²SCAN+rVV10 supercell at one k-point, searched from several starting structures in PBEsol, corrected for its size, and set against HSE06's band edges", "program": "VASP 6.6.1, with our DFT code for the band edges and the permittivity, our DFT code for the search for higher spins, and pydefect 0.10.1 for the correction", "known_error": "This sort of defect wasn't checked systematically, but donors' levels deeper than 0.1 eV were 0.4 eV from measured ones on average, and anion vacancies' 0.6 eV; formation energies were 0.5 eV off for Schottky and Frenkel pairs, nearly all in halides, and a like calculation of neutral oxygen vacancies was 0.8 eV off."}, "notes": ["Charges from +5 to −4 were calculated, in a supercell of 54 atoms whose images lie 9.9 Å apart. There, at one mean-value k-point, away from Γ, VASP relaxed 33 defect structures with PBEsol, and then, with r²SCAN+rVV10, the best at each charge that the defect held. A relaxation stops, often at its first step in the second functional, once it is predicted to gain under 4 meV more in the first or 8 meV in the second, and that gain is counted. One that runs out of steps may have up to 50 meV left. The size correction (after Kumagai and Oba) uses a static permittivity of 6.6 to 15.5 by axis.", "Where Mo has a partly filled d or f shell, its levels are less sure, since r²SCAN misplaces such a shell."], "caution": "The crystal's structure or ground state is in some doubt; see the notes after the results.", "values": {"host_band_gap_eV": 1.42, "stable_charges": null, "transition_levels": [{"charges": "+3/+2", "above_valence_band_eV": null, "below_conduction_band_eV": null}, {"charges": "+2/+1", "above_valence_band_eV": null, "below_conduction_band_eV": null}, {"charges": "+1/0", "above_valence_band_eV": null, "below_conduction_band_eV": null}], "formation_energy_with_fermi_level_at_valence_band_top_eV": {"+3": 3.13, "+2": null, "+1": 4.46, "0": 5.35}, "formation_energy_with_fermi_level_in_mid_gap_eV": null, "growth_for_these_energies": {"favours_the_defect": "most", "chemical_potentials_from_elements_at_0_K_eV": {"Mo": -0.41}, "in_equilibrium_with": ["elemental W", "solid MoSe₂ from the Materials Project"]}, "opposite_growth": {"chemical_potentials_from_elements_at_0_K_eV": {"Mo": -2.26}, "in_equilibrium_with": ["elemental Se", "solid W₂MoSe₆ from our own calculations"], "adds_to_formation_energy_eV": 1.85}, "unpaired_electrons": {"+3": 3, "+2": 2, "+1": 1, "0": null}}, "structure": {"cell": {"a": 3.302, "c": 13.122}, "sites": [["W", "1a", 0, 0, 0], ["Mo", "1d", "1/3", "2/3", 0.5], ["Se", "2g", 0, 0, 0.3736], ["Se", "2h", "1/3", "2/3", 0.1269]], "relaxed_in": "r²SCAN+rVV10", "starting_structure": "a calculated one from the Alexandria database"}, "ground_state": {"method": "r²SCAN+rVV10", "program": "our DFT code", "energy_above_hull_meV_per_atom": 1, "magnetic_order": "none"}, "notes_on_the_results": {"notes": ["Aligned by the mean electrostatic potential, HSE06's valence-band top lies 0.20 eV below r²SCAN+rVV10's, and its conduction-band bottom 0.20 eV above r²SCAN+rVV10's, whose gap is 1.02 eV with the supercell's settings. These values leave out spin–orbit coupling, which narrows the ground state's gap by 0.06 eV. Unless it is said below, a deep level stays put while those edges move, so its depth changes by that edge's shift.", "At a charge of +3, with three unpaired electrons and 81% of the atoms' spin on one Mo, it has 6 Se at 2.56 Å. At a charge of +2, with two unpaired electrons and 75% of the atoms' spin on one Mo, it has 6 Se at 2.55 to 2.58 Å. At a charge of +1, with one unpaired electron and 61% of the atoms' spin on one Mo, it has 6 Se at 2.53 to 2.58 Å. At a charge of 0, with four unpaired electrons and 69% of the atoms' spin on one Mo, it has 6 Se at 2.54 to 2.65 Å. At a charge of −1, with three unpaired electrons and 69% of the atoms' spin on one Mo, it has 6 Se at 2.47 to 2.68 Å.", "These energies put the crystal 1 meV per atom above its competing phases of other formulas, which is within the functional's error, so it is taken as level with them, which narrows the chemical potentials' range or fixes them. From its element at 0 K, whatever else that would form, it costs 0.41 eV less.", "Where a closed shell's last filled and first empty orbitals lay close in energy and were at least partly localised, our DFT code relaxed it in r²SCAN+rVV10 both without spin and as a triplet. For the charge of 0, where they lay 0.55 eV apart, the triplet was then relaxed in VASP too, and there it lies 0.13 eV lower than the closed shell, and so takes its place. So the spin at 0 is unsure in r²SCAN+rVV10. The same test on that triplet gave a quintet, which was then relaxed in VASP too, and there it lies 0.23 eV lower than the triplet, and so takes its place. The same test on that quintet gave a septet, which lies 0.20 eV higher than the quintet once the spread carriers have moved with the band edges (no higher or lower before). So the spin at 0 is unsure in r²SCAN+rVV10. For the charge of −2, where they lay 0.19 eV apart, the triplet was then relaxed in VASP too, and there it lies 0.27 eV lower than the closed shell once the spread carriers have moved with the band edges (0.47 eV lower before), and so takes its place. The same test on that triplet gave a quintet, which was then relaxed in VASP too, and there it puts an electron into the conduction band, and so isn't counted as a state of the defect; its total energy is 0.10 eV higher than the triplet's. With the true, wider gap the defect might hold such a quintet, so the spin at −2 is unsure in r²SCAN+rVV10. No state with opposed spins and no net moment was sought.", "For the charge of −2 the higher spin is passed over only for how its spread carriers are counted. With the true, wider gap the defect might hold them otherwise than in r²SCAN+rVV10, and that spin might then be the lower. So the energy at a charge of −2 turns on that, and isn't settled.", "The following capture's numbers are only for information, and aren't settled, since the energy of one of its two charges isn't. At a charge of +1 the defect can capture a hole from the valence-band top, which frees 0.83 eV. The atoms then move, by 1.4 amu^½ Å in mass-weighted distance, and give 0.04 eV to phonons, so the emission peaks at 0.79 eV. They relax too little within the cell for the phonons' energy to be told from noise, but by a classical estimate the band is 0.11 eV wide at half its height at 300 K. As it came, that energy is 23 meV, for a Huang–Rhys factor of 2.0, which is only for information. The two states' parabolas cross 3.5 eV up, which is the classical barrier to capture without light. Any error in HSE06's gap passes into these energies.", "This method gives each carrier all of its band edge's move from r²SCAN to HSE06, or none of it, though a carrier may really take a part. Carriers that several atoms near the defect share are given none, which may leave the calculated state too low at a charge of +4 and +3. Carriers in a wide orbital are given all of it, which raises the calculated state by 0.6 eV at a charge of −2, 0.4 eV at −3 and 1.2 eV at −4, and may be too much. So the energy at a charge of +4, −2, −3 or −4 turns on that, and isn't settled.", "The energy at a charge of −1 turns on whether one of its orbitals shifts with a band edge from r²SCAN to HSE06, so neither that nor its levels are settled. A separate search, for the crystal's doping limits, found this defect lower, with a formation energy at the valence-band top of 3.43 eV at a charge of +2. So which charges are stable isn't settled, nor is any level or energy that this undercuts. Whether a charge more negative than 0 is stable isn't known, since that turns on an energy that this method can't give.", "These numbers aren't settled, and are only for information. The charges that came out stable are +3, +2, +1, 0 and −1. Counted from the valence-band top, the runs put the level (+3/+2) at 0.49 eV, the level (+2/+1) at 0.83 eV, the level (+1/0) at 0.90 eV and the level (0/−1) at 1.37 eV.", "Each charge's spin was chosen in PBEsol, unless a triplet was run as above, and at a k-point that splits degenerate levels, so a higher one may be the true one. Only its likeliest places were calculated, so a lower one may have been missed. Only the nearest neighbours are listed, so longer bonds may be left out.", "At one or more charges, the potentials at the distant atoms, on which the correction for the supercell's size is aligned, disagree among themselves. So that correction is unusually uncertain there, and the values that it's likeliest to spoil aren't given.", "The remaining notes are on the crystal's structure and ground state.", "At its size, the gap in r²SCAN+rVV10 is typically 20 to 40% too narrow, by our tests, and can be under half the real one."]}, "run_times": {"this_property": ["Our DFT code, r²SCAN single point, 2 runs (6 atoms): 7 s (98 k-points) and 10 s (363 k-points) on 4 vCPUs (AMD EPYC).", "Our DFT code, r²SCAN single point with band energies, 3 runs (6 atoms): from 7 s (98 k-points, bands at 70 k-points) to 16 s (98 k-points, bands at 18 k-points) on 4 vCPUs, summing to 30 s.", "Our DFT code, HSE06 single point with band energies (6 atoms, 128 k-points, bands at 2 k-points): 35 s on 16 vCPUs (AMD EPYC).", "Our DFT code, r²SCAN DFPT Γ-point phonons, permittivity and Born charges with their ground state (6 atoms, 300 k-points, further k-points of its own for the field's response): 34 s on 16 vCPUs (AMD EPYC).", "pydefect, finite-size charge corrections, 44 runs: 2 to 4 s each on 4 vCPUs, summing to 2.1 min.", "Our DFT code, r²SCAN+rVV10 relaxation of a supercell's atoms, to compare its spins, 10 runs (55 atoms, 1 k-point): from 36 s (1 step) to 16 min (spin-polarised, 17 steps) on 4 vCPUs (Intel Xeon), summing to 45 min.", "Its runs, timed or not, include those on the perfect crystal, and any on an element, but not those behind its hull of competing phases."]}}